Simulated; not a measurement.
{"formula": "La6PtSe3S2", "space_group": "C2/m", "property": "electric field gradients and quadrupole couplings", "method": {"name": "r²SCAN+rVV10", "program": "dft", "known_error": "In our tests on 74 crystals, 83 quadrupole couplings of various elements lay typically 10% from the measured ones, and within 25% four times in five, though small ones can be far off."}, "notes": ["The gradients are for atoms at rest. Vzz is the tensor's principal value of largest size. A coupling is the size of eQVzz/h, for the isotope's tabulated quadrupole moment Q (Stone, IAEA, INDC(NDS)-0833, 2021). A site's number counts its element's sites in the structure's order.", "Spin–orbit coupling is left out, which can move the gradients at and beside Pt. In our tests it moved some heavy elements' by next to nothing, and Bi's in Bi₂Se₃ by over half."], "caution": "Some of these results are doubtful; see the notes after them.", "values": {"sites": {"La1": {"Vzz_1e21_V_per_m2": -6.13, "asymmetry": 0.2, "Vzz_axis": "along its bonds to Pt and Se", "isotope": "139La", "quadrupole_coupling_size_MHz": 30.5, "highest_NQR_line_MHz": 6.51}, "La2": {"Vzz_1e21_V_per_m2": 1.91, "asymmetry": 0.32, "Vzz_axis": "along its bonds to S and Se", "isotope": "139La", "quadrupole_coupling_size_MHz": 9.51, "highest_NQR_line_MHz": 2.02}, "La3": {"Vzz_1e21_V_per_m2": 1.3, "asymmetry": 0.83, "Vzz_axis": "along b", "isotope": "139La", "quadrupole_coupling_size_MHz": 6.47, "highest_NQR_line_MHz": 1.28}, "Pt": {"Vzz_1e21_V_per_m2": null}, "Se1": {"Vzz_1e21_V_per_m2": -1.41, "asymmetry": 0.2}, "Se2": {"Vzz_1e21_V_per_m2": -0.6, "asymmetry": 0.82}, "S": {"Vzz_1e21_V_per_m2": 0.51, "asymmetry": 0.05, "isotope": "33S", "quadrupole_coupling_size_MHz": 0.855, "highest_NQR_line_MHz": 0.428}}}, "structure": {"cell": {"a": 18.765, "b": 4.194, "c": 8.546, "beta": 103.82}, "sites": [["La", "4i", 0.1683, 0, 0.0927], ["La", "4i", 0.1694, 0, 0.5748], ["La", "4i", 0.4966, 0, 0.7631], ["Pt", "2a", 0, 0, 0], ["Se", "2c", 0, 0, 0.5], ["Se", "4i", 0.3343, 0, 0.1688], ["S", "4i", 0.3318, 0, 0.6657]], "relaxed_in": "r²SCAN+rVV10", "starting_structure": "a calculated one from the Alexandria database"}, "ground_state": {"method": "r²SCAN+rVV10", "program": "dft", "energy_above_hull_meV_per_atom": 19, "magnetic_order": "none"}, "notes_on_the_results": {"notes": ["In 10²¹ V/m², Vzz comes out as −39.2 (asymmetry 0.39) at Pt. That isn't given as a value, since it's what is left of large parts that cancel, on which our codes have disagreed.", "At Se1, Se2 and S, a coarser mesh of k-points may change the gradient by up to a quarter, or by 0.04 × 10²¹ V/m² where it is small.", "Where the asymmetry is near 1, Vzz's sign and axis say little."]}, "run_times": {"this_property": ["r²SCAN+rVV10 single point with electric field gradients, 2 runs (12 atoms): 22 s (288 k-points) and 39 s (600 k-points) on 16 vCPUs (AMD EPYC)."]}}